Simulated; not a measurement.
{"formula": "MnIr4CuGa2", "space_group": "P4/mmm", "property": "electric field gradients and quadrupole couplings", "method": {"name": "r²SCAN", "program": "dft", "known_error": "These runs use the DFT code's usual PAW data, as the ground state did."}, "notes": ["The gradients are for atoms at rest. Vzz is the tensor's principal value of largest size. A coupling is the size of eQVzz/h, for the isotope's tabulated quadrupole moment Q (Stone, IAEA, INDC(NDS)-0833, 2021). A site's number counts its element's sites in the structure's order.", "Spin–orbit coupling is left out, which can move the gradients at and beside Ir. In our tests it moved some heavy elements' by next to nothing, and Bi's in Bi₂Se₃ by over half.", "The remaining notes are on the crystal's structure and ground state.", "r²SCAN can give a metal moments that are too large, or that the real one lacks, and can choose the wrong order."], "caution": "Some of these results are doubtful; see the notes after them.", "values": {"sites": {"Mn": {"Vzz_1e21_V_per_m2": 0.12, "asymmetry": 0.38, "isotope": "55Mn", "quadrupole_coupling_size_MHz": 0.967, "highest_NQR_line_MHz": 0.282}, "Ir": {"Vzz_1e21_V_per_m2": 3.39, "asymmetry": 0.79, "Vzz_axis": "at right angles to c", "isotope": "191Ir", "quadrupole_coupling_size_MHz": 66.8, "highest_NQR_line_MHz": 36.7}, "Cu": {"Vzz_1e21_V_per_m2": 0.18, "asymmetry": 0.48, "isotope": "63Cu", "quadrupole_coupling_size_MHz": 0.979, "highest_NQR_line_MHz": 0.508}, "Ga1": {"Vzz_1e21_V_per_m2": -0.46, "asymmetry": 0.79, "isotope": "69Ga", "quadrupole_coupling_size_MHz": 1.91, "highest_NQR_line_MHz": 1.05}, "Ga2": {"Vzz_1e21_V_per_m2": 0.45, "asymmetry": 0.61, "isotope": "69Ga", "quadrupole_coupling_size_MHz": 1.88, "highest_NQR_line_MHz": 0.993}}}, "structure": {"cell": {"a": 4.248, "c": 6.001}, "sites": [["Mn", "1a", 0, 0, 0], ["Ir", "4i", 0, 0.5, 0.2512], ["Cu", "1d", 0.5, 0.5, 0.5], ["Ga", "1b", 0, 0, 0.5], ["Ga", "1c", 0.5, 0.5, 0]], "relaxed_in": "r²SCAN", "starting_structure": "a calculated one from the Open Quantum Materials Database"}, "ground_state": {"method": "r²SCAN", "program": "dft", "energy_above_hull_meV_per_atom": 23, "magnetic_order": "antiferromagnetic"}, "notes_on_the_results": {"notes": ["By Löwdin's projections in the DFT code, Ir's d orbitals hold 8.15 electrons, and dxy + dx²−y² − (dxz + dyz)/2 − dz² is +0.05, with z along the axis of Vzz. These counts move charge from anions to cations, so they compare only between sites with like neighbours, and to about 0.03 electron. A positive imbalance makes Vzz more positive, but uneven p orbitals, which aren't counted, often outweigh it.", "The gradient at Ir is less sure than the known error says.", "At Mn, Cu, Ga1 and Ga2, a coarser mesh of k-points may change the gradient by up to a quarter, or by 0.04 × 10²¹ V/m² where it is small.", "The gradients are those of the magnetic state, whose order, uneven filling of the orbitals or slight distortion can give a site a gradient or an asymmetry that the structure's symmetry forbids. Where it makes a site's atoms differ, the largest is given. Vzz runs from −2.52 to +3.39 at Ir. An NQR line leaves out the hyperfine field of that order, which would split it."]}, "run_times": {"this_property": ["r²SCAN single point with electric field gradients (16 atoms, 864 k-points, spin-polarised): 1.8 min on 16 vCPUs (Intel Xeon).", "r²SCAN single point with electric field gradients on a coarser k-mesh as a check (16 atoms, 384 k-points, spin-polarised): 39 s on 16 vCPUs (Intel Xeon).", "r²SCAN single point (16 atoms, 384 k-points, spin-polarised): 50 s on 16 vCPUs (AMD EPYC).", "Together these used 53 vCPU-minutes."]}}